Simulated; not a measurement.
{"material": "amorphous Sn₆₀In₄₀ oxide", "family": "amorphous oxide semiconductors", "design": {"base": "Sn", "second": "In", "second_percent": 40, "third": null, "third_percent": 0, "fourth": null, "fourth_percent": 0}, "nominal_atomic_percent": {"In": 14.29, "O": 64.29, "Sn": 21.43}, "method": "The learned potential PET-MAD-S 1.6 cooled 6 melts of about 98 atoms (starting temperature 3300 to 3700 K) at 73 to 240 K/ps, with its pressure corrected to DFT's, to 45% of their starting temperature, and then to 300 K in a few ps. r²SCAN+rVV10 then relaxed each glass's atoms and volume at 0 K. Springs kept the hot anions from pairing. So fast a quench leaves more disorder than a real glass has, and the composition may really crystallise or unmix. VASP then calculated the cells in r²SCAN+rVV10 at one k-point, without spin. A learned potential proposes how the ions follow a strain or a field, and directions in which it slides are pinned. That can leave one cell's modulus a fifth too high. The moduli are Voigt's averages, an upper bound. Neighbours are counted within 1.32 times the cation's usual distance to its three nearest anions, and their means are over the cations. The mean bond length averages each kind of bond's median. The formation energy is from the elements' crystals and molecules, with no correction. The electrons' responses are plain r²SCAN's. The spectrum is of independent electrons on a finer mesh, with the empty bands raised by HSE06's shift. Tauc's line is fitted where α is 30,000 to 200,000 per cm, and no gap is given where it ends well below the cells' lowest transitions. The index is at 633 nm, from ε∞ in a finite field, with that spectrum's dispersion.", "check_against_measurements": {"summary": "Against measurements on dense films and bulk glasses of oxides and oxynitrides, this method's mean error, and its root-mean-square error in a change, were: density 1% low and 5% (45 cases); Young's modulus 18% low and 21% (29 cases); index 1% high and 3% (34 cases); dielectric constant κ 3% low and 37% (76 cases); Tauc gap 13% low and 23% (31 cases, and 1 with no value). Over amorphous materials of all sorts, they were 1% high and 2% for 50 bond lengths, and 1% high and 13% for 53 coordination numbers. No formation energy or thermal conductivity was compared.", "properties": {"density": {"bar": "met", "least_change_taken_as_resolved": "12%"}, "Young's modulus": {"bar": "missed, with an error in a change of 21% (23% among films), against a bar of 11% and 64% for predicting no change", "least_change_taken_as_resolved": "26%"}, "refractive index": {"bar": "missed, with an error in a change of 4.1% among films, against a bar of 3.5% and 19% for predicting no change", "least_change_taken_as_resolved": "7%"}, "dielectric constant κ": {"bar": "missed, with an error in a change of 37% (45% among films), against a bar of 15% and 90% for predicting no change", "least_change_taken_as_resolved": "57%"}, "mean bond length": {"bar": "missed, with an error in a change of 2.7% among films, against a bar of 2% and 22% for predicting no change", "least_change_taken_as_resolved": "4%"}, "mean coordination number": {"bar": "missed, with an error in a change of 13% (15% among films), against a bar of 10% and 69% for predicting no change", "least_change_taken_as_resolved": "17%"}}}, "density_g_per_cm3": {"mean": 6.664, "standard_error": 0.036, "cells": 6}, "youngs_modulus_gpa": {"mean": 118.088, "standard_error": 3.629, "cells": 6}, "static_dielectric_constant": {"mean": 14.821, "standard_error": 0.197, "cells": 4}, "tauc_gap_ev": {"mean": 2.112, "standard_error": 0.035, "cells": 4}, "mean_coordination": {"mean": 5.805, "standard_error": 0.025, "cells": 6}, "mean_bond_length_angstrom": {"mean": 2.104, "standard_error": 0.002, "cells": 6}, "formation_energy_ev_per_atom": {"mean": -1.763, "standard_error": 0.004, "cells": 6}, "neighbours": {"In": {"O": {"number": 5.893, "median_distance_angstrom": 2.167}}, "O": {"In": {"number": 1.31, "median_distance_angstrom": 2.167}, "Sn": {"number": 1.915, "median_distance_angstrom": 2.061}}, "Sn": {"O": {"number": 5.746, "median_distance_angstrom": 2.061}}}, "spectrum": {"note": "Near and below the gap it includes the defect states that so fast a quench leaves.", "photon_energy_ev": [1.1, 1.6, 2.1, 2.6, 3.1, 3.6, 4.1, 4.6, 5.1], "epsilon_2": [0.0, 0.0, 0.039, 0.175, 0.487, 0.798, 1.081, 1.336, 1.566]}, "run_times": ["melt and quench on the learned potential PET-MAD-S 1.6, 6 runs (98 atoms): 6,487 to 17,999 s each on 4 vCPUs (AMD EPYC).", "r²SCAN+rVV10 relaxation in VASP, 6 runs (98 atoms): 391 to 2,190 s each on 16 vCPUs (AMD EPYC, Intel Xeon).", "r²SCAN response to a field in VASP, 4 runs (98 atoms): 2,115 to 4,206 s each on 16 vCPUs (AMD EPYC).", "r²SCAN+rVV10 force constants in VASP, 4 runs (98 atoms): 833 to 1,812 s each on 16 vCPUs (AMD EPYC, Intel Xeon).", "r²SCAN+rVV10 elastic constants in VASP, 6 runs (98 atoms): 1,360 to 2,869 s each on 16 vCPUs (AMD EPYC, Intel Xeon).", "HSE06 levels in VASP, 4 runs (98 atoms): 225 to 320 s each on 16 vCPUs (AMD EPYC, Intel Xeon).", "r²SCAN optical spectrum in VASP, 4 runs (98 atoms): 1,188 to 1,958 s each on 16 vCPUs (AMD EPYC, Intel Xeon)."]}